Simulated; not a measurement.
{"formula": "MgAgSb", "space_group": "P4/nmm", "property": "optical response and colour of a metal", "method": {"name": "r²SCAN", "program": "dft", "known_error": "In our tests on 21 metals, its reflectance near 633 nm missed the measured one by 4 percentage points in the median, but by 19 to 28 in copper, TiN and AuAl₂, and in an earlier test by 38 in VN."}, "notes": ["The spectrum is that of independent particles, without local fields or spin–orbit coupling. The free electrons' damping isn't calculated, but taken as 0.1 eV. The transitions between bands are smeared by 0.1 eV, and their lifetimes, which would smooth peaks and dips, are left out.", "A reflectance is a flat surface's at normal incidence, and the colour is that of its mirror reflection in daylight. They and ε are means over polarisations. The film is free-standing and has that mean ε, and the sunlight is AM1.5G. The sphere is far smaller than the wavelength, and a value for a range is a mean over photon energy.", "r²SCAN puts the filled d bands of Ag too high, so any transitions from them begin too low, in a true metal by some tenths of an eV.", "The lowest plasmon is taken as the first energy at which ε₁ rises through zero with an ε₂ under 2, or under 5 if that zero is sharp. The strongest peak of energy loss can lie far higher. Over 8 eV ε₁ often grazes zero, so the plasmon can be many eV wide, and another zero could have counted. Its energy hasn't been tested against measurement.", "The remaining notes are on the crystal's structure and ground state.", "A real form can lie above another if it is made at high pressure or temperature. DFT can also misrank two forms, as r²SCAN puts rutile above anatase, and hcp Co above bcc."], "caution": "The crystal's structure or ground state is in some doubt; see the notes after the results.", "structure": {"origin_choice": 2, "cell": {"a": 4.395, "c": 6.895}, "sites": [["Mg", "2c", 0.25, 0.25, 0.3042], ["Ag", "2a", 0.75, 0.25, 0], ["Sb", "2c", 0.25, 0.25, 0.7214]], "relaxed_in": "r²SCAN", "starting_structure": "a calculated one from the Materials Project"}, "values": {"unscreened_plasma_energy_of_free_electrons_eV": 2.1, "least_unscreened_plasma_energy_over_polarisations_eV": 1.92, "polarisation_of_plasmon_and_onset": "across c", "lowest_plasmon_eV": 13.01, "interband_onset_eV": null, "reflectance_percent": {"450 nm": 55, "550 nm": 47, "633 nm": 49, "650 nm": 48}, "permittivity_at_633_nm": {"ε1": 23, "ε2": 20}, "interband_ε2": {"0.5 eV": 3.5, "0.75 eV": 1.9, "1 eV": 2.3, "1.25 eV": 8.4, "1.5 eV": 7.1, "2 eV": 21, "3 eV": 26, "5 eV": 6.4}, "colour_CIELAB": {"L*": 75, "a*": 3, "b*": -6, "C*": 7}, "sunlight_absorbed_by_an_opaque_piece_percent": 55, "daylight_through_a_10_nm_film_percent": 21, "width_of_hyperbolic_range_eV": 0.0, "absorption_of_a_small_sphere_in_water_um2_per_um3": {"400 to 700 nm": 6.1, "700 to 1350 nm": 1.9}, "mean_interband_ε2_from_800_to_2500_nm": 4.5}, "ground_state": {"method": "r²SCAN", "program": "dft", "energy_above_hull_meV_per_atom": 46, "magnetic_order": "none"}, "notes_on_the_results": {"notes": ["The free electrons' plasma energy is 2.10 eV (2.2 across c and 1.9 along c). The plasmon is given for light polarised across c, where the crystal conducts best. That polarisation's ε₁ first rises through zero at 0.53 eV, but with an ε₂ of 7.5 that is too damped to count as a plasmon. The lowest zero that is sharp, or has little loss, is the plasmon at 13.01 eV.", "Up to 8 eV, the mean ε₂ of the transitions between bands has local peaks of 21 at 2.1 eV and 28 at 3.4 eV. For light polarised across c, the ε₂ of the transitions between bands is already over 1 at 0.3 eV, the lowest energy that is looked at, so no onset is given. A clear window, in which it stays under 1 just above the plasmon, is looked for only where the plasmon lies under 5 eV.", "At 633 nm, by axis, ε is 19 + 11i across c and 32 + 37i along c. Depending on the polarisation, it reflects 43% across c and 59% along c, a contrast of 16 points.", "Between 0.5 and 5 eV, a small sphere of it in water absorbs with its most prominent peak at 0.51 eV, where its cross-section for each volume is 4.6 μm² per μm³ and ε is −1.1 + 8.1i for the polarisation that absorbs most. By 5 eV that cross-section has risen further, to 67. The sphere's plasmon needs ε₁ near −3.5 and a small ε₂.", "From 2.74 eV to 3.43 eV, ε₁ is negative for one polarisation and positive for another, and that is the widest of several such stretches. But to count as hyperbolic it has to be larger in size than ε₂ in both, and no such range is 0.05 eV wide. Within that stretch it comes nearest at 3.23 eV, where ε is 7.7 + 28i across c and −5.2 + 19i along c.", "The remaining notes are on the crystal's structure and ground state.", "Another structure of this formula, one from the Materials Project in space group F-43m, lies 26 meV per atom below the crystal."]}, "run_times": {"this_property": ["r²SCAN single point with independent-particle optics (6 atoms, 490 k-points, 39 empty bands): 7.4 min on 4 vCPUs (AMD EPYC)."]}}